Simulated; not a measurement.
{"formula": "YCu4In", "space_group": "F-43m", "property": "surface energy and work function", "of": {"face": "(1 1 1)", "terminations": ["3 Cu, with In at 1.55 Å beneath it as cut", "Y, with Cu at 0.52 Å beneath it as cut"]}, "method": {"name": "r²SCAN on a slab", "program": "dft", "known_error": "In our r²SCAN tests, work functions were 0.2 eV too low on average and up to 0.7 (37 faces of 16 crystals), and five elements' mean surface energies within 21% of measurement; compounds' are untested."}, "notes": ["The surface stress is rough: in our test on one face of a metal, it went from 0.8 to 1.9 N/m with the mesh and the thickness.", "The cut breaks 26.9 Y–Cu (2.98 Å), 13.4 Cu–Cu (2.55 Å), 13.4 Cu–In (2.98 Å) and 4.5 Y–In (3.11 Å) bonds per nm², for the two new faces together.", "The slab's two sides differ, so its energy and stress are their means, and any pair of numbers is in the order of the terminations.", "The slab is bare and stoichiometric. A learned potential (PET-OMat) chose its cut and starting positions, from which r²SCAN relaxed it, with its middle held. A reconstruction may have been missed, and no other thickness was tried."], "caution": "The crystal's structure or ground state is in some doubt; see the notes after the results.", "structure": {"cell": {"a": 7.178}, "sites": [["Y", "4a", 0, 0, 0], ["Cu", "16e", 0.6246, 0.6246, 0.6246], ["In", "4c", 0.25, 0.25, 0.25]], "relaxed_in": "r²SCAN", "starting_structure": "a calculated one from the Materials Project", "slab": {"atoms": 24, "thickness_A": 16.6, "surface_cell": {"a": 5.08, "b": 5.08, "gamma": 120.0}}}, "values": {"mean_surface_energy_J_per_m2": 1.6, "work_function_eV": [4.23, 2.92], "mean_tensile_surface_stress_averaged_over_directions_N_per_m": 1.2, "outer_atoms_move_out_from_slab_middle_A": [{"Cu": -0.12}, {"Y": -0.01}]}, "ground_state": {"method": "r²SCAN", "program": "dft", "energy_above_hull_meV_per_atom": 0, "magnetic_order": "none"}, "notes_on_the_results": {"notes": ["Another cut of this face gives 1.62 J/m², as the mean of its two sides.", "The remaining notes are on the crystal's structure and ground state.", "The ground state's bands, in r²SCAN, touch or overlap only slightly, and that functional can close a real gap."]}, "run_times": {"this_property": ["The learned potential PET-OMat, first guess at the structure, which DFT may not use (6 atoms): 9 s on 4 vCPUs (Intel Xeon).", "The learned potential PET-OMat, screening and relaxations of candidate slabs, 4 runs (at most 112 atoms): from 37 s (1 face) to 1.9 min (7 faces) on 16 vCPUs, summing to 3.9 min.", "r²SCAN relaxation in a fixed cell, 6 runs (cell with vacuum): from 26 s (24 atoms, 64 k-points, 5 steps) to 89 s (30 atoms, 48 k-points, 5 steps) on 16 vCPUs (AMD EPYC), summing to 5.0 min.", "r²SCAN single point, 7 runs: from 29 s (24 atoms, 121 k-points, cell with vacuum) to 71 s (30 atoms, 88 k-points, cell with vacuum) on 16 vCPUs, summing to 5.6 min.", "r²SCAN single point, 3 runs (6 atoms): from 65 s (1,936 k-points) to 2.3 min (2,288 k-points) on 4 vCPUs (AMD EPYC), summing to 4.6 min.", "Together these used 4.2 vCPU-hours.", "These runs were for 6 cuts of its faces together."]}}